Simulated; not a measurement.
{"formula": "Sc4Co7Si6", "space_group": "Im-3m", "property": "relaxed structure and formation energy", "method": {"name": "r²SCAN", "program": "dft", "known_error": "On magnetic metals in our tests, it missed measured formation enthalpies by 0.08 eV per atom and volumes by 2% on average. Its competing phases and elements may have used any of our builds. Put on one zero, their energies agreed within 0.13 meV per atom in nine of ten, but about one magnetic run in fifty ended in another state."}, "notes": ["A learned potential took the relaxation's first steps, and DFT finished it. No distortion of lower symmetry was looked for, except any that an order of spins or orbitals brings, so the crystal may be unstable against one.", "The hull is built from a list of measured and predicted phases of these elements, in the same method. Most of those were relaxed by a learned potential and then loosely by DFT, which in a few left the potential's cell as it was.", "In our tests the cohesive energies of 22 transition metals missed by 0.4 eV per atom on average, and a compound carries its elements' errors in proportion.", "The states at the Fermi level are averaged over about 0.1 eV.", "A label such as Co1 counts that element's sites, in the structure's order.", "The formation energy is relative to hcp Sc (ferromagnetic in r²SCAN, unlike the real metal; the moments lower that metal by about 40 meV per Sc atom), ferromagnetic fcc Co (lower in r²SCAN than its usual form) and diamond Si.", "Our list of phases has no other structure of this formula, so none was compared.", "r²SCAN puts the magnetic metals Cr, Fe and Co too low in energy beside many of their compounds, so one that has been made can seem unstable, most of all where that element is among its competing phases. In our tests, the formation energies of CoSb, Co₂P, Zr₂Co, HfCo₂, FeGe, FeSi and Cr₃Si lay about 0.1 to 0.2 eV per atom above measured ones, but those of Pt's alloys with Cr or Fe (CrPt₃, FePt, FePt₃ and Fe₃Pt) lay about as far below."], "caution": "Some of these results are doubtful; see the notes after them.", "structure": {"cell": {"a": 7.653}, "sites": [["Sc", "8c", 0.25, 0.25, 0.25], ["Co", "2a", 0, 0, 0], ["Co", "12d", 0.25, 0, 0.5], ["Si", "12e", 0.3232, 0, 0]], "relaxed_in": "r²SCAN", "before_relaxation": {"source": "a calculated one from the Open Quantum Materials Database", "space_group": "Im-3m", "cell": {"a": 7.676}, "sites": [["Sc", "8c", 0.25, 0.25, 0.25], ["Co", "2a", 0, 0, 0], ["Co", "12d", 0.25, 0, 0.5], ["Si", "12e", 0.3242, 0, 0]]}}, "values": {"formation_energy_eV_per_atom": -0.667, "energy_above_hull_meV_per_atom": 36, "cohesive_energy_eV_per_atom": 5.21, "band_gap_eV": 0.0, "states_at_fermi_level_per_eV_per_atom": 0.47, "unenhanced_sommerfeld_coefficient_mJ_per_K2_per_mol_of_atoms": 1.11, "density_g_per_cm3": 5.64, "volume_Å3_per_atom": 13.18, "magnetic_order": "antiferromagnetic", "kind_of_order_is_decided_in_this_method": true, "net_moment_μB_per_formula_unit": 0.0, "dimensions_of_bonding": 3, "is_polar": false, "nearest_neighbours_Å": {"Co–Si": 2.34, "Sc–Co": 2.71}, "neighbours": {"Sc": "6 Co at 2.71 Å and 6 Si at 2.76 Å [distorted cuboctahedron]", "Co1": "6 Si at 2.47 Å [octahedron]", "Co2": "4 Si at 2.34 Å, 4 Co at 2.71 Å and 4 Sc at 2.71 Å [distorted cuboctahedron]", "Si": "5 Co (4 at 2.34 and 1 at 2.47 Å), 1 Si at 2.71 Å and 4 Sc at 2.76 Å"}, "shortest_distances_of_other_pairs_Å": {"Sc–Sc": 3.83}, "lowest_mixture_of_other_formulas": [{"formula": "ScCo2Si2", "space_group": "I4/mmm", "share_of_atoms": 0.556, "formation_energy_eV_per_atom": -0.72, "structure_is_from": "the Materials Project"}, {"formula": "ScCoSi", "space_group": "Pnma", "share_of_atoms": 0.255, "formation_energy_eV_per_atom": -0.785, "structure_is_from": "the Materials Project"}, {"formula": "Sc6Co16Si7", "space_group": "Fm-3m", "share_of_atoms": 0.19, "formation_energy_eV_per_atom": -0.541, "structure_is_from": "the Materials Project"}], "energy_above_that_mixture_meV_per_atom": 36}, "notes_on_the_results": {"notes": ["The relaxed crystal is itself among the listed phases, one built by analogy with a form of Sc₄Co₇Ge₆.", "DFT often gives a metal weak moments that the real one lacks, so this one's may not be real."]}, "run_times": {"relaxation_and_ground_state": ["The learned potential PET-OMat, first guess at the structure, which DFT may not use (17 atoms): 7 s on 4 vCPUs (AMD EPYC).", "r²SCAN single point, 5 runs (17 atoms): from 8 s (6×6×6 k-mesh, light settings) to 21 s (6×6×6 k-mesh, spin-polarised, light settings) on 4 vCPUs (AMD EPYC), summing to 80 s.", "r²SCAN single point, 9 runs (spin-polarised): from 10 s (17 atoms, 6×6×6 k-mesh, light settings) to 53 s (34 atoms, 256 k-points) on 16 vCPUs (AMD EPYC), summing to 3.2 min.", "r²SCAN relaxation, 4 runs: from 7 s (17 atoms, 6×6×6 k-mesh, 4 steps) to 45 s (34 atoms, 5×5×5 k-mesh, spin-polarised, 5 steps) on 16 vCPUs (AMD EPYC), summing to 87 s.", "r²SCAN single point with band energies (34 atoms, 256 k-points, bands at 58 k-points, spin-polarised): 71 s on 16 vCPUs (AMD EPYC).", "Together these used 1.7 vCPU-hours."]}}